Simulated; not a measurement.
{"formula": "Bi2Pt2O7", "space_group": "Fd-3m", "property": "point defect", "of": {"defect": "F on O's site", "site": ["O", "8a", 0.125, 0.125, 0.125]}, "method": {"name": "r²SCAN supercell at one k-point, searched from several starting structures in PBEsol, corrected for its size, and set against HSE06's band edges", "program": "VASP 6.6.1, with our DFT code for the band edges and the permittivity, and pydefect 0.10.1 for the correction"}, "notes": ["Only the nearest neighbours are listed, so longer bonds may be left out.", "The remaining notes are on the crystal's structure and ground state.", "The ground state's two gaps alone don't show whether spin–orbit coupling has inverted the bands.", "With spin–orbit coupling a gap in r²SCAN is usually too narrow, unless the bands are inverted, so it needn't be nearer the real one than the gap without."], "caution": "Some of these results are doubtful; see the notes after them.", "structure": {"origin_choice": 2, "cell": {"a": 10.423}, "sites": [["Bi", "16c", 0, 0, 0], ["Pt", "16d", 0.5, 0.5, 0.5], ["O", "8a", 0.125, 0.125, 0.125], ["O", "48f", 0.4183, 0.125, 0.125]], "relaxed_in": "r²SCAN", "starting_structure": "a calculated one from the Materials Project"}, "values": {"host_band_gap_eV": 2.09, "stable_charges": [1, 0], "further_charges_may_be_stable": true, "transition_levels": [{"charges": "+1/0", "above_valence_band_eV": null, "below_conduction_band_eV": null}], "formation_energy_with_fermi_level_at_valence_band_top_eV": {"+1": 0.03, "0": null}, "formation_energy_with_fermi_level_in_mid_gap_eV": 1.07, "growth_for_these_energies": {"chemical_potentials_from_elements_at_0_K_eV": {"F": -3.17, "O": -1.08}, "in_equilibrium_with": ["the phases into which the crystal would decompose, in its place", "solid Bi₂O₃ from the Materials Project", "solid BiPt₂O₄ from our own calculations", "solid Bi₃Pt₃O₁₁ from the Materials Project", "solid BiOF from the Materials Project"]}, "unpaired_electrons": {"+1": 0, "0": 1}}, "ground_state": {"method": "r²SCAN", "program": "our DFT code", "energy_above_hull_meV_per_atom": 11, "magnetic_order": "none"}, "notes_on_the_results": {"notes": ["Charges from +1 to −1 were calculated, in a supercell of 88 atoms whose images lie 10.4 Å apart. There, at one mean-value k-point, away from Γ, VASP relaxed eleven defect structures with PBEsol, and then, with r²SCAN, the best at each charge that the defect held. A relaxation stops, often at its first step in the second functional, once it is predicted to gain under 4 meV more in the first or 8 meV in the second, and that gain is counted. One that runs out of steps may have up to 50 meV left. The size correction (after Kumagai and Oba) uses a static permittivity of 34. Of two sites it is on the one that is lowest at a charge of +1, by 0.69 eV in PBEsol. Its other charges were started only there, and on another site its levels may differ.", "Aligned by the mean electrostatic potential, HSE06's valence-band top lies 0.71 eV below r²SCAN's, and its conduction-band bottom 0.39 eV above r²SCAN's, whose gap is 0.99 eV with the supercell's settings. These values leave out spin–orbit coupling, which narrows the ground state's gap by 0.25 eV. Unless it is said below, a deep level stays put while those edges move, so its depth changes by that edge's shift.", "It isn't known whether the defect can turn negative.", "At a charge of +1, it has 4 Bi at 2.33 Å, where O had 4 Bi at 2.26 Å. At a charge of 0 the defect has the localised electron. 39% of its orbital is on one Pt, with 18% in all on two O nearby. The Pt's 6 bonds to O, of 2.04 Å, lengthen by between 0.01 and 0.12 Å.", "By these energies the crystal can't form from O₂ at 1000 K and 1 bar (−1.10 eV for O), so, of the growths that its competing phases allow, the one that needs the least of that gas is taken, whether or not it is the best. These energies put the crystal 11 meV per atom above its competing phases of other formulas, which is within the functional's error, so it is taken as level with them, which narrows the chemical potentials' range or fixes them.", "The following capture's numbers are only for information, and aren't settled, since the energy of one of its two charges isn't. At a charge of 0 the defect can capture a hole from the valence-band top, which frees 1.89 eV. The atoms then move, by 1.9 amu^½ Å in mass-weighted distance, and give 0.47 eV to phonons, so the emission peaks at 1.42 eV. Of that relaxation, 0.14 eV is the correction for the cell's size, mostly for the ions' polarisation beyond it. The motion and its forces are only those within the cell. By the forces that set off that motion, the phonons' mean energy is 53 meV, and so the Huang–Rhys factor is 8.9. That makes the band 0.37 eV wide at half its height in the cold, and 0.42 eV at 300 K. The two states' parabolas cross 1.1 eV up, which is the classical barrier to capture without light. Any error in HSE06's gap passes into these energies.", "At a charge of −1 the extra electrons spread widely from each of the search's usual starting structures that settled in PBEsol, whose conduction band lies too low. So four distorted starting structures were relaxed again at a k-point where that band lies 0.08 eV higher. None gave a settled structure with those electrons localised in the gap. A DX centre isn't ruled out.", "At a charge of 0 the electron is loosely trapped. In our tests such ones came out up to 1.1 eV deeper than in HSE06, so that charge's energy and levels aren't settled.", "These numbers aren't settled, and are only for information. With the Fermi level at the valence-band top, the formation energy came out at 1.91 eV at a charge of 0. A localised carrier's energy is from an orbital of the distorted cell without it, and moves with its band edge from r²SCAN to HSE06. Counted from the valence-band top, the runs put the level (+1/0) at 1.89 eV.", "The remaining notes are on the crystal's structure and ground state.", "In our tests on compounds of Rh, Ir, Pd, Pt or Au with oxygen or a halogen, so narrow a gap in r²SCAN was typically 45 to 65% narrower than HSE06's, which may itself be too wide."], "on_the_method": {"known_error": "Twenty donors' levels were 0.15 eV from measured ones on average, but the seven deeper than 0.1 eV were 0.4 off and the worst 1.4; formation energies were 0.5 eV off for Schottky and Frenkel pairs, nearly all in halides, and a like calculation of neutral oxygen vacancies was 0.8 eV off."}}, "run_times": {"this_property": ["Our DFT code, HSE06 single point (22 atoms, 4×4×4 k-mesh): 23 s on 16 vCPUs (AMD EPYC).", "Our DFT code, r²SCAN single point with band energies (22 atoms, 4×4×4 k-mesh, bands at 4 k-points): 14 s on 4 vCPUs (Intel Xeon).", "Our DFT code, r²SCAN DFPT Γ-point phonons, permittivity and Born charges with their ground state (22 atoms, 5×5×5 k-mesh, further k-points of its own for the field's response): 86 s on 16 vCPUs (AMD EPYC).", "Our DFT code, r²SCAN DFPT Γ-point phonons with their ground state (22 atoms, 7×7×7 k-mesh): 2.9 min on 16 vCPUs (AMD EPYC).", "pydefect, finite-size charge corrections, 13 runs: 2 to 3 s each on 4 vCPUs (AMD EPYC), summing to 29 s.", "Its runs, timed or not, include those on the perfect crystal, and any on an element, but not those behind its hull of competing phases."]}}